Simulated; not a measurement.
{"formula": "RbUO3Cl", "space_group": "P2_1/m", "property": "large polarons", "method": {"name": "r²SCAN, by Fröhlich's model and Feynman's solution of it, from the band masses, the Born charges and the vibrations at Γ", "program": "dft", "known_error": "In our tests on six simple semiconductors and halides, the electrons' coupling lay within 20% of the value that follows from measurements in five (listed by Devreese, arXiv:cond-mat/0004497) and was half of it in CuCl (whose measured phonon we took from memory), and holes, edges of d or f bands and compounds of Pb, Bi or Po weren't tested."}, "notes": ["Spin–orbit coupling is left out. Where an edge is made of the levels of U, other than s levels, it can change that carrier's mass severalfold, and the other values change with the mass.", "Masses are in electron masses, at the polar phonons' energy from each band edge, and α is the Fröhlich coupling. The model leaves out short-range forces, which can trap a carrier whatever its α.", "Here k is in the reciprocal vectors of the cell that is given.", "The remaining notes are on the crystal's structure and ground state.", "Where empty 5f levels set the gap, that in r²SCAN can be far narrower than a hybrid functional's, and we haven't tested it against measurement.", "With spin–orbit coupling a gap in r²SCAN is usually too narrow, so it needn't be nearer the real one than the gap without."], "values": {"electron_frohlich_coupling": 29.5, "electron_polaron_binding_meV": null, "electron_polaron_mass_m_e": null, "hole_frohlich_coupling": 10.1, "hole_polaron_binding_meV": null, "hole_polaron_mass_m_e": null, "mean_longitudinal_polar_phonon_meV": 37}, "structure": {"cell": {"a": 7.4, "b": 4.121, "c": 8.642, "beta": 104.7}, "sites": [["Rb", "2e", 0.1429, 0.25, 0.249], ["U", "2e", 0.3813, 0.25, 0.8252], ["O", "2e", 0.1594, 0.25, 0.8821], ["O", "2e", 0.5517, 0.25, 0.0845], ["O", "2e", 0.5918, 0.25, 0.7542], ["Cl", "2e", 0.78, 0.25, 0.4196]], "relaxed_in": "r²SCAN", "starting_structure": "a measured one from the Crystallography Open Database"}, "ground_state": {"method": "r²SCAN", "program": "dft", "energy_above_hull_meV_per_atom": 0, "magnetic_order": "none"}, "notes_on_the_results": {"notes": ["ε∞ is 3.32 and ε₀ is 10.1, and 1/ε∞ − 1/ε₀, as a mean over directions, is 0.198. The longitudinal polar modes that screen most lie between 14 and 96 meV. One mean stands for them only roughly.", "Electrons, at the zone-boundary point k = (0.5, 0, −0.5): the conductivity mass is 29, and α uses ⟨√m⟩² = 45. Summed over the polar modes, α is 29.51, and with a mean phonon of 34 meV the length √(ħ/2mω) is 1.6 Å. The polaron is bound by 3200 meV, and its mass is 1000000. With the band's anisotropy, the coupling adds to the polaron's mass, to first order, as α = 49.70 would in a round band. By direction and band, the masses run from about 8.0 to 410 or more, so one mass stands for them only roughly. The polaron's binding and mass count as no value, since so strongly coupled a carrier may well trap itself and hop, which a large polaron's model doesn't describe. Many carriers would lie further from the edge than the band was followed, so the conductivity mass and the polaron's mass are rough.", "Holes, at the zone-boundary point k = (0, 0, 0.5): the conductivity mass is 4.9, and α uses ⟨√m⟩² = 5.6. Summed over the polar modes, α is 10.07, and with a mean phonon of 35 meV the length √(ħ/2mω) is 4.4 Å. The polaron is bound by 482 meV, and its mass is 880. With the band's anisotropy, the coupling adds to the polaron's mass, to first order, as α = 12.47 would in a round band. By direction and band, the masses run from about 2.5 to 46 or more, so one mass stands for them only roughly. The polaron's binding and mass count as no value, since so strongly coupled a carrier may well trap itself and hop, which a large polaron's model doesn't describe. Many carriers would lie further from the edge than the band was followed, so the conductivity mass and the polaron's mass are rough.", "Each band within 0.12 eV of an edge is calculated out to 0.4 Å⁻¹ from it, and interpolated smoothly between the calculated directions. The conductivity mass is from the carriers' mean squared speed in those bands, by Boltzmann's weights. Their kT is set to two fifths of the phonons' energy, so that a parabolic band's current would be carried at that energy.", "For the coupling and the range of masses, a band is taken as a parabola in each direction, which understates α and the polaron's mass where it flattens further out. Where it doesn't reach the phonons' energy, the parabola is fitted where it comes nearest to that, and is rough. In the coupling, a split-off band counts by its Boltzmann factor at 300 K, or is left out if it's over 0.04 eV away and flat in some direction. A polaron's mass is the conductivity mass times the factor that Feynman's whole solution gives for the ellipsoid that best fits its band."]}, "run_times": {"this_property": ["r²SCAN DFPT Γ-point phonons, permittivity and Born charges with their ground state (12 atoms, 72 k-points, 96-point k-mesh for the field's response in a reduced basis, 240-point k-mesh for the sum of the electric susceptibility): 6.8 min on 16 vCPUs (AMD EPYC).", "r²SCAN single point with band energies, 2 runs (12 atoms, 36 k-points, bands at 105 k-points): 8 to 10 s each on 16 vCPUs (AMD EPYC).", "Together these used 1.9 vCPU-hours."]}}